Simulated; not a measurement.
{"formula": "MgCdSe2", "space_group": "Cm", "property": "effective masses", "method": {"name": "r²SCAN+rVV10 without spin–orbit coupling or phonons, as the bare bands' conductivity masses, averaged over each edge's carriers at 300 K", "program": "The DFT code and BoltzTraP2 26.3.1", "known_error": "In our tests against HSE06 with spin–orbit coupling, r²SCAN's mean masses were 8% off for the electrons of 12 semiconductors and 13% off for the holes of nine, which were mostly too light."}, "notes": ["A carrier's mass is the harmonic mean over directions.", "The distance to the next band is the least at one k-point, among the states within 0.1 eV of the edge.", "The remaining notes are on the crystal's structure and ground state.", "The gap in r²SCAN+rVV10 is typically 20 to 30% too narrow, by our tests."], "structure": {"cell": {"a": 14.108, "b": 4.259, "c": 7.348, "beta": 100.14}, "sites": [["Mg", "2a", 0, 0, 0], ["Mg", "2a", 0.2521, 0, 0.752], ["Cd", "2a", 0.5024, 0, 0.5028], ["Cd", "2a", 0.7501, 0, 0.2446], ["Se", "2a", 0.068, 0, 0.6984], ["Se", "2a", 0.312, 0, 0.4428], ["Se", "2a", 0.5593, 0, 0.1789], ["Se", "2a", 0.8154, 0, 0.9283]], "relaxed_in": "r²SCAN+rVV10", "starting_structure": "a calculated one from the Alexandria database"}, "values": {"electron_mass_mₑ": 0.18, "electron_masses_by_direction_mₑ": {"along b": 0.17, "along c": 0.18, "normal to the bc plane": 0.19}, "electron_density_of_states_mass_mₑ": 0.17, "effective_density_of_conduction_states_at_300_K_per_cm3": 1.8e+18, "conduction_bottom_at": "Γ", "distance_to_the_next_conduction_band_eV": 1.47, "hole_mass_mₑ": 0.94, "hole_masses_by_direction_mₑ": {"along b": 0.49, "at 21° from the normal to the ab plane": 1.2, "at 4° from [10−1]": 2.7}, "hole_density_of_states_mass_mₑ": 1.5, "effective_density_of_valence_states_at_300_K_per_cm3": 4.8e+19, "valence_top_at": "Γ", "distance_to_the_next_valence_band_eV": 0.01}, "ground_state": {"method": "r²SCAN+rVV10", "program": "dft", "energy_above_hull_meV_per_atom": 13, "magnetic_order": "none"}, "run_times": {"this_property": ["r²SCAN+rVV10 single point with band energies (8 atoms, 48 k-points, bands at 69 k-points): 20 s on 4 vCPUs (AMD EPYC).", "r²SCAN+rVV10 single point with band energies, 4 runs (8 atoms, 48 k-points): from 10 s (bands at 260 k-points) to 17 s (bands at 283 k-points) on 16 vCPUs (AMD EPYC), summing to 59 s.", "BoltzTraP2, band interpolation and Boltzmann transport (8 atoms, 5 bands, 584 irreducible k-points): 6 s on 4 vCPUs (AMD EPYC).", "Together these used 17 vCPU-minutes."]}}